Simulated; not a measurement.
{"formula": "CoGeF6", "space_group": "R-3", "property": "quasiparticle band gap", "method": {"name": "G₀W₀ from r²SCAN, without phonons or spin–orbit coupling, but for the values that name the coupling", "program": "VASP 6.6.1", "known_error": "In our tests on 16 magnetic insulators of 3d metals, G₀W₀ from r²SCAN missed the measured gap, mostly an optical one, by 0.35 eV on average and by 1.1 at worst, and was usually too narrow."}, "notes": ["The d orbitals of Co are filled as in the ground state, but neither r²SCAN nor G₀W₀ has a U.", "Whether the gap is direct is judged in the zone of the magnetic cell, which is twice as large as the crystal's primitive cell and folds its bands.", "Excitations within a partly filled d shell can absorb light far below this gap.", "VASP gives the quasiparticle levels, in the ground state's magnetic order, and our own scripts extrapolate them in k-points and basis and interpolate them between k-points.", "The remaining notes are on the crystal's structure and ground state.", "r²SCAN+U can choose the wrong magnetic order, or give one to a crystal that really has none."], "caution": "Some of these results are doubtful; see the notes after them.", "values": {"band_gap_eV": 6.6, "gap_type": "indirect, but nearly direct", "least_direct_gap_eV": 6.62, "numerical_error_eV": 0.11, "band_gap_with_spin_orbit_eV": 6.59, "band_gap_in_r²SCAN_eV": 2.05, "quasiparticle_weight_at_valence_top": 0.76, "quasiparticle_weight_at_conduction_bottom": 0.86}, "structure": {"cell": {"a": 4.989, "c": 13.224}, "sites": [["Co", "3a", 0, 0, 0], ["Ge", "3b", 0, 0, 0.5], ["F", "18f", 0.0256, 0.386, 0.2452]], "relaxed_in": "r²SCAN+U (U = 2.3 eV on Co)", "starting_structure": "a calculated one, made by putting other elements into a structure from the Materials Project or the Crystallography Open Database and relaxing it with the learned potential PET-OMat"}, "ground_state": {"method": "r²SCAN+U", "program": "our DFT code", "energy_above_hull_meV_per_atom": 0, "band_gap_eV": 4.11, "magnetic_order": "antiferromagnetic"}, "notes_on_the_results": {"notes": ["Other k-points, in another valley or along a flat band, lie so near an edge in energy that whether the gap is direct is too close to tell.", "By their charge within the atoms' spheres, the states at the top are 86% Co d, and those at the bottom 24% Ge s, 14% F s and 12% F p. An empty d level lies within the error of the bottom, so which kind of state is lowest is too close to tell. In these runs r²SCAN's own gap is 2.05 eV, and these two states lie 3.18 eV apart in it. The electrons' permittivity ε∞, in the RPA on r²SCAN's orbitals, is 2.2 on the finest mesh. The quasiparticles' weights Z are 0.76 at the top and 0.86 at the bottom.", "Convergence: meshes of 8 and 16 k-points, with the screening and the empty bands cut off at 100 eV, put the two edge states 6.24 eV apart. Extrapolating the mesh changes that by +0.03 eV, and extrapolating the basis by +0.32 eV. These steps are numerical, and only their sum is G₀W₀'s gap. The basis's effect was found on a coarse mesh, with cutoffs of up to 310 eV, and carried to these states by a fit on their orbitals. The gap's numerical error is about ±0.11 eV, mostly from the basis.", "With spin–orbit coupling and the spins along c, the gap is 6.59 eV. The shifts are those of like states in self-consistent r²SCAN+U, at the edges' k-points and others near them in energy. That run has a U of 4 eV, starts from the collinear filling of the d orbitals, and tries no other."]}, "run_times": {"this_property": ["Our DFT code, r²SCAN+U single point with band energies (16 atoms, 256 k-points, bands at 2 k-points, spin-polarised): 11 s on 16 vCPUs (AMD EPYC)."]}}